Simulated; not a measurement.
{"formula": "Rb3K2TlCl6", "space_group": "C2/m", "property": "Bader charges", "method": {"name": "r²SCAN+rVV10, with Bader's analysis of the density", "program": "our DFT code", "known_error": "In our tests on over 100 crystals, our DFT code's and VASP's mean charges of an element differed by 0.01 e in the median, and by about 0.3 e at most, in perchlorates, where our DFT code's match a calculation with all the electrons."}, "notes": ["A Bader charge is not an oxidation state: in a salt it's usually smaller, and in an alloy it also counts how the atoms share the space.", "Our own script averages the atoms' charges, and gives any maximum of the density on a bond between two like atoms of a non-metal or metalloid to those atoms.", "The values leave out spin–orbit coupling.", "The remaining notes are on the crystal's structure and ground state.", "Without spin–orbit coupling, the gap in r²SCAN+rVV10 of a halide of Tl or Pb is typically about 10% too narrow.", "With spin–orbit coupling a gap in r²SCAN+rVV10 is usually too narrow, so it needn't be nearer the real one than the gap without."], "structure": {"cell": {"a": 19.737, "b": 4.531, "c": 9.079, "beta": 103.04}, "sites": [["Rb", "2a", 0, 0, 0], ["Rb", "4i", 0.3352, 0, 0.6655], ["K", "4i", 0.3324, 0, 0.1649], ["Tl", "2c", 0, 0, 0.5], ["Cl", "4i", 0.1664, 0, 0.594], ["Cl", "4i", 0.1693, 0, 0.0773], ["Cl", "4i", 0.4955, 0, 0.2505]], "relaxed_in": "r²SCAN+rVV10", "starting_structure": "a calculated one from the Alexandria database"}, "values": {"mean_charges_e": {"Rb": 0.85, "K": 0.85, "Tl": 0.72, "Cl": -0.83}, "mean_basin_volumes_Å3": {"Rb": 28.4, "K": 21.8, "Tl": 32.9, "Cl": 38.4}}, "ground_state": {"method": "r²SCAN+rVV10", "program": "our DFT code", "energy_above_hull_meV_per_atom": 11, "magnetic_order": "none"}, "run_times": {"this_property": ["Our DFT code, r²SCAN+rVV10 single point with Bader charges (12 atoms, 108 k-points): 19 s on 16 vCPUs (Intel Xeon)."]}}